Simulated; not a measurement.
{"formula": "C10H10AuN2S8", "space_group": "P-1", "property": "relaxed structure and formation energy", "method": {"name": "r²SCAN+rVV10", "program": "dft", "known_error": "On molecular and organic crystals with hydrogen in our tests, none with a Hubbard U, it put 14 formation energies 0.1 eV per atom below their measured enthalpies, and made volumes 5% too small, on average. Its competing phases and elements may have used any of our builds. Put on one zero, their energies agreed within 0.13 meV per atom in nine of ten, but about one magnetic run in fifty ended in another state."}, "notes": ["The values with spin–orbit coupling rest on a further run, with no atom moved. All the others leave it out.", "The hull is built from a list of measured and predicted phases of these elements, in the same method. Most of those were relaxed by a learned potential and then loosely by DFT, which in a few left the potential's cell as it was.", "In our tests the cohesive energies of 22 transition metals missed by 0.4 eV per atom on average, and a compound carries its elements' errors in proportion.", "The formation energy leaves out zero-point energy, which matters with so much hydrogen.", "The cohesive energy is relative to free atoms, and not to free molecules.", "An organic compound can lie far above the hull and still keep, since its bonds change only over high barriers.", "The groups are judged by their atoms' distances, and leave out bonds to metals.", "A label such as N1 counts that element's sites, in the structure's order.", "Our list of phases has no other structure of this formula, so none was compared."], "caution": "Some of these results are doubtful; see the notes after them.", "structure": {"cell": {"a": 7.469, "b": 7.887, "c": 15.054, "alpha": 89.57, "beta": 86.41, "gamma": 66.15}, "sites": [["N", "2i", 0.2001, 0.0763, 0.1906], ["N", "2i", 0.2854, 0.5829, 0.7336], ["H", "2i", 0.1043, 0.7061, 0.0008], ["H", "2i", 0.1328, 0.6199, 0.1625], ["H", "2i", 0.1505, 0.1303, 0.7712], ["H", "2i", 0.1371, 0.0508, 0.9304], ["H", "2i", 0.2622, 0.7854, 0.0543], ["H", "2i", 0.2773, 0.8502, 0.8652], ["H", "2i", 0.36, 0.5895, 0.9815], ["H", "2i", 0.39, 0.4964, 0.1425], ["H", "2i", 0.4103, 0.0227, 0.7642], ["H", "2i", 0.3967, 0.9547, 0.93], ["Au", "2i", 0.2425, 0.8296, 0.4622], ["C", "2i", 0.2139, 0.0251, 0.2771], ["C", "2i", 0.2184, 0.234, 0.1811], ["C", "2i", 0.2427, 0.1448, 0.3366], ["C", "2i", 0.237, 0.5167, 0.5881], ["C", "2i", 0.2434, 0.6625, 0.032], ["C", "2i", 0.249, 0.5431, 0.1121], ["C", "2i", 0.2663, 0.6366, 0.6474], ["C", "2i", 0.273, 0.4226, 0.7426], ["C", "2i", 0.2727, 0.9825, 0.889], ["C", "2i", 0.281, 0.0968, 0.8087], ["S", "2i", 0.1991, 0.8207, 0.3106], ["S", "2i", 0.2091, 0.3398, 0.0798], ["S", "2i", 0.2018, 0.5542, 0.4776], ["S", "2i", 0.2367, 0.3254, 0.6442], ["S", "2i", 0.2562, 0.3301, 0.2793], ["S", "2i", 0.2759, 0.1089, 0.4475], ["S", "2i", 0.288, 0.8375, 0.6135], ["S", "2i", 0.292, 0.3129, 0.8433]], "relaxed_in": "r²SCAN+rVV10", "before_relaxation": {"source": "a measured one from the Crystallography Open Database", "space_group": "P-1", "cell": {"a": 7.506, "b": 7.918, "c": 15.184, "alpha": 89.02, "beta": 87.08, "gamma": 66.21}, "sites": [["N", "2i", 0.1835, 0.0867, 0.1931], ["N", "2i", 0.298, 0.5769, 0.7321], ["H", "2i", 0.115, 0.7076, 0.0102], ["H", "2i", 0.1471, 0.6211, 0.1618], ["H", "2i", 0.1698, 0.1238, 0.7738], ["H", "2i", 0.1721, 0.0461, 0.9248], ["H", "2i", 0.2638, 0.7746, 0.0551], ["H", "2i", 0.282, 0.8624, 0.8674], ["H", "2i", 0.345, 0.5952, 0.9932], ["H", "2i", 0.3754, 0.502, 0.1419], ["H", "2i", 0.4031, 0.0236, 0.766], ["H", "2i", 0.4052, 0.9503, 0.9188], ["Au", "2i", 0.2392, 0.8328, 0.4628], ["C", "2i", 0.2026, 0.0327, 0.2805], ["C", "2i", 0.2035, 0.2428, 0.1854], ["C", "2i", 0.2329, 0.149, 0.3384], ["C", "2i", 0.2421, 0.5151, 0.5875], ["C", "2i", 0.242, 0.6667, 0.0366], ["C", "2i", 0.2457, 0.547, 0.1163], ["C", "2i", 0.2757, 0.6339, 0.6452], ["C", "2i", 0.2851, 0.4179, 0.7396], ["C", "2i", 0.2871, 0.9779, 0.8864], ["C", "2i", 0.29, 0.0942, 0.8061], ["S", "2i", 0.1872, 0.8287, 0.314], ["S", "2i", 0.1943, 0.3518, 0.0844], ["S", "2i", 0.2008, 0.5578, 0.4775], ["S", "2i", 0.2427, 0.3246, 0.6426], ["S", "2i", 0.2461, 0.336, 0.2823], ["S", "2i", 0.2701, 0.111, 0.4489], ["S", "2i", 0.2929, 0.8357, 0.6114], ["S", "2i", 0.3059, 0.3054, 0.8397]]}}, "values": {"formation_energy_eV_per_atom": 0.029, "energy_above_hull_meV_per_atom": 201, "cohesive_energy_eV_per_atom": 4.44, "band_gap_eV": 0.28, "gap_is_direct": false, "least_direct_gap_eV": 0.32, "density_g_per_cm3": 2.51, "volume_Å3_per_atom": 13.05, "magnetic_order": "none", "formation_energy_with_spin_orbit_eV_per_atom": 0.027, "band_gap_with_spin_orbit_eV": 0.28, "least_direct_gap_with_spin_orbit_eV": 0.33, "covalent_groups_of_non_metals_per_formula_unit": {"C5H5NS4": 2}, "dimensions_of_bonding": 0, "is_polar": false, "nearest_neighbours_Å": {"H–C": 1.09, "N–C": 1.31, "C–C": 1.39, "C–S": 1.71, "Au–S": 2.32}, "neighbours": {"N1 and N2": "2 C at 1.31 to 1.36 Å (110° apart)", "H1, H2, H3, H4, H5, H6, H7, H8, H9 and H10": "1 C at 1.09 Å", "Au": "4 S (2 at 2.32 and 2 at 2.33 Å) [AuS₄ square]", "C1 and C7": "1 N at 1.36 Å, 1 C at 1.39 Å (N–C–C 116°) and 1 S at 1.73 Å", "C2 and C8": "1 N at 1.31 Å and 2 S at 1.72 to 1.76 Å", "C3 and C4": "1 C at 1.39 Å and 2 S at 1.71 to 1.73 Å", "C5 and C9": "3 H at 1.09 Å and 1 C at 1.52 Å", "C6 and C10": "2 H at 1.09 Å (108° apart), 1 C at 1.52 Å and 1 S at 1.82 Å (C–C–S 110 to 111°)", "S1, S3, S6 and S7": "1 C at 1.71 to 1.73 Å and 1 Au at 2.32 to 2.33 Å (C–S–Au 100 to 101°)", "S2, S4, S5 and S8": "2 C at 1.72 to 1.82 Å (89 to 101° apart)"}, "shortest_distances_of_other_pairs_Å": {"Au–Au": 3.65}, "lowest_mixture_of_other_formulas": [{"formula": "(NH4)2S5", "space_group": "P2_1/c", "share_of_atoms": 0.484, "formation_energy_eV_per_atom": -0.3, "structure_is_from": "the Materials Project"}, {"formula": "C", "share_of_atoms": 0.306}, {"formula": "CH4", "space_group": "I-43m", "share_of_atoms": 0.081, "formation_energy_eV_per_atom": -0.258, "structure_is_from": "the Materials Project"}, {"formula": "AuS", "space_group": "C2/m", "share_of_atoms": 0.065, "formation_energy_eV_per_atom": -0.089, "structure_is_from": "our own calculations"}, {"formula": "S", "share_of_atoms": 0.065}], "energy_above_that_mixture_meV_per_atom": 201}, "measured": ["Measured at 150 K: a = 7.506 Å, b = 7.918 Å, c = 15.184 Å, α = 89.02°, β = 87.08° and γ = 66.21° (Filatre-Furcate et al., Dalton transactions, 2015; COD 7036013). The relaxed volume is 1.9% smaller. In the measured cell, the relaxed fractional coordinates put every atom but H within 0.14 Å of its measured place, and every H within 0.26 Å. A measured place of H is often rough, above all where it was found with X-rays, which hardly see H and put it too near the atom that it is bonded to.", "Measured: volume 13.30 Å³/atom (150 K, diffraction)."], "notes_on_the_results": {"notes": ["DFT reaches this structure both by itself and after a learned potential has taken the relaxation's first steps. No distortion of lower symmetry was looked for, except any that an order of spins or orbitals brings, so the crystal may be unstable against one.", "With a gap as narrow as this crystal's, r²SCAN+rVV10 can put the wrong valley lowest, as it does in Ge.", "The strongest bonds, judged by their lengths, form separate AuC₁₀N₂H₁₀S₈ groups, and the shortest contact between those is H–H at 2.10 Å. Between atoms other than H it is S–S at 3.36 Å.", "The formation energy is relative to N₂ molecules, H₂ molecules, fcc Au, graphite and orthorhombic S₈.", "No lower state came from starting with parallel spins.", "The band gap is indirect, from the zone-boundary point k = (0, 0.5, −0.5) to the zone-boundary point k = (0.5, 0.5, 0). The least direct gap lies at Γ. Here k is in the reciprocal axes of the conventional cell.", "Spin–orbit coupling changes the gap by at most a third, and on average narrows the direct gaps by under a third of the least one, so the bands are taken not to be inverted by it.", "In r²SCAN+rVV10, a gap as narrow as this crystal's is often half the real one, or less."]}, "run_times": {"relaxation_and_ground_state": ["The learned potential PET-MAD, first guess at the structure, which DFT may not use (62 atoms): 44 s on 4 vCPUs (AMD EPYC).", "r²SCAN+rVV10 single point, 12 runs (62 atoms): from 20 s (18 k-points, light settings) to 2.7 min (96 k-points, spin-polarised) on 16 vCPUs (Intel Xeon), summing to 11 min.", "r²SCAN+rVV10 relaxation, 10 runs (62 atoms): from 44 s (60 k-points, 2 steps) to 3.7 min (24 k-points, spin-polarised, 11 steps) on 16 vCPUs (Intel Xeon), summing to 17 min.", "r²SCAN+rVV10 single point with band energies, 2 runs (62 atoms, 32 k-points): 65 s (bands at 52 k-points) and 94 s (bands at 135 k-points) on 16 vCPUs (Intel Xeon).", "r²SCAN+rVV10+SOC single point with band energies, 2 runs (62 atoms, 18 k-points): 67 s (bands at 11 k-points) and 85 s (with a search for the band edges over many further k-points) on 16 vCPUs (Intel Xeon).", "Together these used 8.7 vCPU-hours."]}}